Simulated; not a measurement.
{"formula": "PuI2F4", "space_group": "P-1", "property": "relaxed structure and formation energy", "method": {"name": "r²SCAN+rVV10", "program": "dft", "known_error": "On compounds of Pa to Cm in our tests, with or without rVV10, it missed over 50 measured formation enthalpies by 0.07 to 0.08 eV per atom and 147 volumes by 2.2% on average."}, "notes": ["A learned potential took the relaxation's first steps, and DFT finished it. No distortion of lower symmetry was looked for, except any that an order of spins or orbitals brings, so the crystal may be unstable against one.", "The values with spin–orbit coupling rest on a further run, with no atom moved and the spins started along c. All the others leave it out. With Pa to Cm we haven't tested the coupling's effect on the formation energy against measurement, and it can differ much between functionals and between programs.", "The hull is built from a list of measured and predicted phases of these elements, in the same method. Most of those were relaxed by a learned potential and then loosely by DFT, which in a few left the potential's cell as it was.", "In our tests the cohesive energies of Th to Cm missed by up to 1 eV per atom.", "The density takes Pu's mass number as 244.", "The states at the Fermi level are averaged over about 0.1 eV.", "A label such as F1 counts that element's sites, in the structure's order.", "The formation energy is relative to distorted δ-Pu (not its usual form, antiferromagnetic in r²SCAN+rVV10, unlike the real metal), solid I₂ and F₂ molecules.", "Our list of phases has no other structure of this formula, so none was compared.", "A partly filled 5f shell has several states in r²SCAN, and a calculation can end in one that is up to 0.1 eV per atom above the lowest, with another gap and another ranking of the magnetic orders.", "The moments on plutonium are the spins alone, without the orbital moment, which opposes the spin and is usually as large or larger. The real moments on plutonium, and their order, may be quite different, or they may vanish.", "Plutonium has no stable isotope, so this crystal is radioactive.", "r²SCAN+rVV10 can give a metal moments that are too large, or that the real one lacks, and can choose the wrong order."], "caution": "Some of these results are doubtful; see the notes after them.", "values": {"formation_energy_eV_per_atom": -2.704, "energy_above_hull_meV_per_atom": 87, "cohesive_energy_eV_per_atom": 4.15, "band_gap_eV": 0.0, "states_at_fermi_level_per_eV_per_atom": 0.62, "unenhanced_sommerfeld_coefficient_mJ_per_K2_per_mol_of_atoms": 1.46, "density_g_per_cm3": 6.07, "volume_Å3_per_atom": 22.44, "magnetic_order": "ferromagnetic", "kind_of_order_is_decided_in_this_method": false, "net_moment_μB_per_formula_unit": 4.31, "formation_energy_with_spin_orbit_eV_per_atom": -2.716, "band_gap_with_spin_orbit_eV": 0.0, "states_at_fermi_level_with_spin_orbit_per_eV_per_atom": 0.66, "dimensions_of_bonding": 2, "is_polar": false, "nearest_neighbours_Å": {"Pu–F": 2.25, "I–I": 2.66}, "neighbours": {"Pu": "8 F at 2.25 to 2.34 Å [PuF₈ cube]", "I": "1 I at 2.66 Å", "F1": "2 Pu at 2.31 and 2.34 Å (117° apart)", "F2": "2 Pu at 2.25 and 2.30 Å (114° apart)"}, "shortest_distances_of_other_pairs_Å": {"Pu–Pu": 3.82}, "lowest_mixture_of_other_formulas": [{"formula": "PuF4", "space_group": "C2/c", "share_of_atoms": 0.714, "formation_energy_eV_per_atom": -3.907, "structure_is_from": "the Materials Project"}, {"formula": "I2", "share_of_atoms": 0.286}], "energy_above_that_mixture_meV_per_atom": 87}, "structure": {"cell": {"a": 3.82, "b": 3.958, "c": 10.584, "alpha": 100.85, "beta": 90.8, "gamma": 91.93}, "sites": [["Pu", "1a", 0, 0, 0], ["I", "2i", 0.0087, 0.4603, 0.6219], ["F", "2i", -0.0251, 0.5536, 0.1169], ["F", "2i", 0.5016, 0.9694, 0.8811]], "relaxed_in": "r²SCAN+rVV10", "before_relaxation": {"source": "a calculated one from the Alexandria database", "space_group": "P-1", "cell": {"a": 3.863, "b": 3.995, "c": 10.737, "alpha": 91.06, "beta": 92.69, "gamma": 90.03}, "sites": [["Pu", "1a", 0, 0, 0], ["I", "2i", 0.0058, 0.4962, 0.6247], ["F", "2i", 0.0095, 0.5076, 0.1163], ["F", "2i", 0.4868, 0.9912, 0.8832]]}}, "notes_on_the_results": {"notes": ["Through its 8 F, Pu shares edges with 4 Pu. That count leaves out I.", "The strongest bonds, judged by their lengths, form layers and separate I₂ groups, and the shortest contact between those is I–F at 2.78 Å.", "The magnetic order is undecided, since the lowest states are too close to rank with confidence.", "r²SCAN puts the filled 5f levels of plutonium too high and the empty ones too low, which can close a gap, and then makes its magnetic order unreliable. Such salts are usually insulators, so the real crystal may well have a gap."]}, "run_times": {"relaxation_and_ground_state": ["The learned potential PET-OMat, first guess at the structure, which DFT may not use (7 atoms): 10 s on 4 vCPUs (Intel Xeon).", "r²SCAN+rVV10 single point (7 atoms, 60 k-points, spin-polarised): 5.5 min on 4 vCPUs (Intel Xeon).", "r²SCAN+rVV10 single point, 22 runs (spin-polarised, light settings): from 23 s (7 atoms, 120 k-points) to 10 min (14 atoms, 64 k-points) on 16 vCPUs, summing to 34 min.", "r²SCAN+rVV10 relaxation, 7 runs (spin-polarised): from 2.6 min (7 atoms, 240 k-points, 3 steps) to 24 min (7 atoms, 240 k-points, 25 steps) on 16 vCPUs, summing to 64 min.", "r²SCAN+rVV10 single point with band energies, 2 runs (7 atoms, 616 k-points, spin-polarised): 1.9 min (bands at 51 k-points) and 3.9 min (bands at 734 k-points) on 16 vCPUs (Intel Xeon).", "r²SCAN+rVV10 single point with density of states (7 atoms, 128 k-points, 1,024-point k-mesh for the density of states, spin-polarised): 75 s on 16 vCPUs (Intel Xeon).", "r²SCAN+rVV10+SOC single point with density of states (7 atoms, 128 k-points, 1,024-point k-mesh for the density of states): 8.4 min on 16 vCPUs (Intel Xeon).", "Together these used 31 vCPU-hours."]}}